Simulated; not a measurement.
{"formula": "BaZnSi3O8", "space_group": "P-1", "property": "Seebeck coefficient against doping and temperature", "of": {"carriers": "holes"}, "method": {"name": "Boltzmann equation at a constant relaxation time, on r²SCAN's bands with spin–orbit coupling", "program": "The DFT code and BoltzTraP2 26.3.1", "known_error": "In our only tests with gaps over 1 eV in r²SCAN, on three oxides and TiCoSb, whose gaps reach 2.2 eV, it fell short of all 14 measured coefficients, typically by a third."}, "notes": ["BoltzTraP2 interpolated the bands from 131 k-points that symmetry leaves distinct, and misses further points near the edges by about 1 meV.", "Each mass is that of one parabolic band with as many holes and the same conductivity or Seebeck coefficient.", "The values without an axis are for grains of all orientations side by side. In so low a symmetry the axes are the conductivity's principal ones, which are found anew at each doping and temperature.", "While one sign of carrier conducts, the coefficient depends on how the relaxation time changes with energy, and not on its length. The second set of values has scattering in proportion to the density of states, which in doped crystals missed measurements by more, nearly always falling short, and sometimes had the wrong sign.", "Doping only moves the Fermi level in the static crystal's bands, which is crude at 10²¹ per cm³. Phonon drag and polarons are left out, and whether the crystal can be so doped or so heated isn't calculated.", "The remaining notes are on the crystal's structure and ground state.", "The gap in r²SCAN is typically 20 to 30% too narrow, by our tests."], "caution": "Some of these results are doubtful; see the notes after them.", "values": {"net_doping_per_cm3": [1e+18, 1e+19, 1e+20, 1e+21], "seebeck_coefficient_microvolt_per_K": {"300 K": [759, 560, 362, 167], "600 K": [820, 621, 423, 225], "900 K": [845, 647, 448, 249]}, "seebeck_coefficient_with_scattering_by_density_of_states_microvolt_per_K": {"300 K": [722, 524, 326, 138], "600 K": [816, 618, 420, 227], "900 K": [857, 659, 461, 264]}, "seebeck_coefficient_by_axis_microvolt_per_K": {"best conducting": {"300 K": [756, 558, 359, 161], "600 K": [812, 614, 416, 217], "900 K": [837, 639, 440, 241]}, "second": {"300 K": [745, 547, 350, 169], "600 K": [836, 638, 440, 246], "900 K": [857, 659, 460, 260]}, "third": {"300 K": [826, 627, 429, 222], "600 K": [841, 642, 443, 241], "900 K": [873, 674, 476, 278]}}, "conductivity_over_relaxation_time_1e18_per_ohm_m_s": {"300 K": [0.002, 0.02, 0.2, 1.7], "600 K": [0.0012, 0.012, 0.12, 1.1], "900 K": [0.0009, 0.009, 0.089, 0.84]}, "conductivity_over_relaxation_time_by_axis_1e18_per_ohm_m_s": {"best conducting": {"300 K": [0.0046, 0.046, 0.45, 3.9], "600 K": [0.0026, 0.026, 0.25, 2.3], "900 K": [0.0019, 0.019, 0.18, 1.7]}, "second": {"300 K": [0.0011, 0.011, 0.11, 0.89], "600 K": [0.00068, 0.0068, 0.068, 0.65], "900 K": [0.00055, 0.0055, 0.055, 0.53]}, "third": {"300 K": [0.00041, 0.0041, 0.041, 0.4], "600 K": [0.00034, 0.0034, 0.034, 0.32], "900 K": [0.00028, 0.0028, 0.028, 0.27]}}, "fermi_level_below_the_valence_band_top_eV": {"300 K": [-0.18, -0.12, -0.06, 0.01], "600 K": [-0.41, -0.29, -0.17, -0.05], "900 K": [-0.65, -0.48, -0.3, -0.11]}, "conductivity_mass_in_electron_masses": {"300 K": [14, 14, 14, 16], "600 K": [24, 24, 24, 26], "900 K": [31, 31, 32, 33]}, "seebeck_mass_in_electron_masses": {"300 K": [7.8, 7.8, 7.7, 7.2], "600 K": [6.2, 6.2, 6.2, 5.9], "900 K": [5.1, 5.1, 5.1, 4.8]}, "highest_power_factor_over_relaxation_time_1e10_W_per_m_K2_s": {"300 K": 4.9, "600 K": 5.5, "900 K": 5.2}, "doping_at_that_power_factor_per_cm3": {"300 K": 8e+20, "600 K": 1e+21, "900 K": 1e+21}, "seebeck_coefficient_at_that_power_factor_microvolt_per_K": {"300 K": 189, "600 K": 225, "900 K": 249}, "gap_of_these_bands_eV": 4.8}, "structure": {"cell": {"a": 7.306, "b": 7.583, "c": 8.189, "alpha": 113.33, "beta": 103.96, "gamma": 102.53}, "sites": [["Ba", "2i", 0.1301, 0.2878, 0.2592], ["Zn", "2i", 0.2136, 0.8201, 0.2044], ["Si", "2i", 0.2491, 0.1846, 0.8364], ["Si", "2i", 0.3314, 0.5842, 0.8291], ["Si", "2i", 0.366, 0.8063, 0.5907], ["O", "2i", 0.0424, 0.1288, 0.8703], ["O", "2i", 0.1993, 0.6743, 0.9442], ["O", "2i", 0.2553, 0.6948, 0.3632], ["O", "2i", 0.2701, 0.3357, 0.7408], ["O", "2i", 0.2688, 0.9724, 0.6996], ["O", "2i", 0.29, 0.6122, 0.6365], ["O", "2i", 0.3942, 0.1037, 0.3266], ["O", "2i", 0.4261, 0.3061, 0.0499]], "relaxed_in": "r²SCAN", "starting_structure": "a guess, made by putting other elements into another crystal's structure, and relaxing or resizing it with learned potentials"}, "ground_state": {"method": "r²SCAN", "program": "dft", "energy_above_hull_meV_per_atom": 0, "magnetic_order": "none"}, "notes_on_the_results": {"notes": ["The holes are so heavy that they may hop rather than move in bands, which the calculation assumes.", "The bands have a gap of 4.80 eV, against a gap of 4.80 eV without spin–orbit coupling.", "Within 0.3 eV of their top, the valence bands have maxima at the zone-boundary point k = (0, 0.5, −0.5) (one valley), at Γ (one valley, 0.05 eV lower), at a point near k = (0.07, −0.03, 0.17) (2 valleys, 0.10 eV lower), at Γ (one valley, 0.27 eV lower) and further off at other points. Here k is in the reciprocal axes of the conventional cell. Valleys with a barrier of under 15 meV between them count as one.", "The highest power factor is sought among the dopings of 10¹⁷ to 10²¹ per cm³ that give the coefficient the carriers' own sign, and leave the Fermi level within 0.5 eV of the gap. At 600 and 900 K it is still rising at one of those limits."]}, "run_times": {"this_property": ["r²SCAN+SOC single point with band energies, 3 runs (26 atoms, 36 k-points): from 32 s (bands at 62 k-points) to 38 s (bands at 94 k-points) on 16 vCPUs, summing to 1.8 min.", "BoltzTraP2, band interpolation and Boltzmann transport (26 atoms, 14 bands, 131 irreducible k-points): 6 s on 4 vCPUs (Intel Xeon).", "BoltzTraP2, band interpolation and search for valleys (26 atoms, 14 bands, 131 irreducible k-points): 3 s on 4 vCPUs (Intel Xeon).", "Together these used 29 vCPU-minutes."]}}